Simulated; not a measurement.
{"formula": "Rb2MgHF3", "space_group": "Immm", "property": "band gap", "method": {"name": "HSE06, without phonons or spin–orbit coupling, but for the values that name the coupling", "program": "dft"}, "notes": ["Coordinates of k are in the reciprocal axes of the conventional cell."], "values": {"band_gap_eV": 6.04, "gap_type": "indirect", "valence_top_at": "zone-boundary point k = (0.5, 0, 0.5)", "conduction_bottom_at": "zone-boundary point k = (0, 0, 1)", "least_direct_gap_eV": 6.75, "least_direct_gap_at": "zone-boundary point k = (0, 0, 1)", "band_gap_with_spin_orbit_eV": 6.04}, "structure": {"cell": {"a": 4.046, "b": 4.07, "c": 13.83}, "sites": [["Rb", "4i", 0, 0, 0.3507], ["Mg", "2a", 0, 0, 0], ["H", "2b", 0, 0.5, 0.5], ["F", "2d", 0.5, 0, 0.5], ["F", "4i", 0, 0, 0.1445]], "relaxed_in": "r²SCAN", "starting_structure": "a calculated one from the Alexandria database"}, "ground_state": {"method": "r²SCAN", "program": "dft", "energy_above_hull_meV_per_atom": 16, "band_gap_eV": 5.25, "magnetic_order": "none"}, "notes_on_the_results": {"notes": ["Spin–orbit coupling doesn't change the gap in r²SCAN on this structure, and so is taken not to change HSE06's."], "on_the_method": {"known_error": "In our tests on 19 halides to which it gave over 6 eV, HSE06 was 2 eV narrower than the measured gap on average."}}, "run_times": {"this_property": ["HSE06 single point with band energies (7 atoms, 64 k-points, bands at 4 k-points): 6 s on 16 vCPUs (AMD EPYC).", "r²SCAN+SOC single point with band energies (7 atoms, 72 k-points, with a search for the band edges over many further k-points): 6 s on 16 vCPUs (Intel Xeon).", "Together these used 3.2 vCPU-minutes.", "Of these, the runs added for a study of the band edges with spin–orbit coupling (methods run: r²SCAN+SOC) used 96 vCPU-seconds.", "A calculation may also rest on runs that weren't added for it."]}}